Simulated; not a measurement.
{"property": "capture of carriers at a defect's level", "host": "α-Al₂O₃", "formula": "Al2O3", "space_group": "R-3c", "defect": "Mg on a site of Al next to Zn on a site of Al", "symbol": "Mg_Al–Zn_Al", "level": "(+1/0)", "series": ["Capture at the levels of Mg_Al–Zn_Al in α-Al₂O₃", "Capture at the (+1/0) level of Mg_Al in α-Al₂O₃, alone and with a neighbouring defect", "Capture at the (+1/0) level of Zn_Al in α-Al₂O₃, alone and with a neighbouring defect"], "method": "Every value is calculated by DFT, and not measured, in our plane-wave PAW DFT code. Each is under its method's name: the screened hybrid HSE06; DD-r²SCAN, which is r²SCAN with a share of 1/ε∞ = 0.322 of unscreened exact exchange; the middle-range hybrid HISS; or plain r²SCAN, whose gap is too narrow. The cell has 190 sites, on r²SCAN's lattice, with one mean-value k-point and smooth cutoffs centred on 510 eV (HSE06 and HISS) and 540 eV (DD-r²SCAN and r²SCAN). Each charge's start came from a search of many sites, shapes and spins in r²SCAN and HSE06, on an earlier build. HSE06 relaxed those starts. To find two states that a downhill path joins, one charge's structure is then given the other charge and relaxed. Each method relaxed both states at those spins, and followed each along the line through the minima, with closed shells kept unpolarised. Lower electronic states were searched for at both minima's structures, and not at the other points. The points take a looser SCF tolerance than the default, which moved a test's energy by under 0.2 meV. Where the carrier leaves its orbital on the defect, the difference of the two curves is extended as a straight line. Levels have Kumagai and Oba's correction (Phys. Rev. B 89, 195205), and count from that method's own band edges. The ions beyond the cell are added, as a second vibration that a point charge displaces, to the relaxation energies, Huang–Rhys factors, light, barriers and cross-sections. Cross-sections follow Alkauskas, Yan and Van de Walle (Phys. Rev. B 90, 075202), on each method's anharmonic curves. All take HSE06's electron–phonon coupling with the bands within 26 meV of the edge, uncorrected for the cell's charge, and a point charge's Sommerfeld factor at HSE06's harmonic mean mass. That analysis is by our own code. There is no spin–orbit coupling, dispersion term, vibrational entropy or narrowing of the gap by vibrations.", "lab_check": {"result": "This kind missed most of the marks that were set before it was compared with measurements. Only its levels passed. The figures are HSE06's, mostly for Si, Ge and GaN, and no gate oxide or silicon nitride was checked.", "levels": "Passed in HSE06 and DD-r²SCAN, and missed in the other two. 55 of 57 were found, and missed by 0.13 eV on average (10% of the gap), and by up to 0.67. DD-r²SCAN's missed by 0.13, HISS's by 0.18 and r²SCAN's by 0.28. Differences within a host missed by 0.14 eV, which is 90% of their mean size, though those over 0.2 eV had the right sign in 93% of pairs. The only three in oxides (Ga₂O₃ and ZnO) were all about 0.4 eV too shallow (34 to 71% of their depth). HSE06's gaps of GaN and AlN are 8% too narrow, and the other hybrids' 5 to 16% too wide. Oxides' gaps may be further off.", "relaxation_energies": "Missed. 20 were too large by 0.17 eV on average (53% of the measured mean), as an offset and not a factor, and the other hybrids' were larger still. In GaN about 0.07 eV of that comes from how the measured ones are defined. Changes within a host were good to 28%, and those over 0.1 eV had the right sign in 96% of pairs. Ten phonon energies were 37% too low, largely as they leave out the ions beyond the cell.", "light": "Missed. All 16 energies were too low, by 0.45 eV on average (17%; DD-r²SCAN's missed by 12% and HISS's by 11%) and by up to 1.3 in ZnO, though changes over 0.2 eV within a host all had the right sign. Ten widths in GaN were within 11% on average, but their order was unreliable.", "cross_sections": "Missed badly. 30 of 44 got a value. The 16 that release under three times their relaxation energy were off by a median factor of 10, and by up to 10⁵. The other 14 were off by a median factor of about 6,000, and by up to 10¹⁰ or more, nearly all too low, as were all 7 at attractive centres.", "barriers": "Missed. The cross-sections' own had a value for only 11, which missed by 0.02 eV on average, or as much as their size. Of the 16 classical barriers on the curves, 8 were under 0.1 eV, and the rest were 0.12 to 2.3 eV. So a high barrier or a small cross-section here doesn't show that the real capture is slow."}, "known_error": "A random sample, of 69 levels of 25 defects, was repeated in HSE06 in a cell about twice as large, at one k-point. In gaps over 2 eV the levels moved by 0.3% of the gap on average, the relaxation energies by 1.5% of their mean and the barriers by 5% of theirs. In narrower gaps those were 1.3%, 7% and 27%, the last mostly in a few cases. Cross-sections typically moved under twofold, but at worst by over 10⁵ (in Ge). By the later, fuller set of those repeats, about one in nine distances between the minima, and one in seven Huang–Rhys factors, moved by 10% or more. Searching 26 crossings in all coordinates changed their barriers by about 20% of their mean, and lowered 5 by over 0.1 eV. In a small cell, VASP's HSE06 repeated 172 sums of the two relaxation energies to 0.3% of their mean in the wider gaps, and to 0.5% in the narrower. In one more it ended in another electronic state, and was 55% higher. A barrier that rests on an extended curve is rough. Searching 61 defects again, with three times the random moves, found a lower state at 7 of their 183 stable charges (4%).", "definitions": "Q is the mass-weighted distance along the straight line from the higher charge's minimum (x = 0) to the lower's (x = 1). A charge's relaxation energy is its energy at the other's structure above its own minimum. Its phonon energy is from the cell's curvature along Q about that minimum, and its Huang–Rhys factor counts the phonons in its relaxation. A barrier on the curves is the least classical energy at which the two states meet, with the carrier at its band's edge. Tunnelling or a crossing off the line can make a real activation energy far lower, and a repulsive centre's field adds to it. Marcus's is (released − λ)²/4λ, for the mean relaxation energy λ, where the two are within twofold. A capture is inverted if it releases more than the final charge's relaxation energy. Light's energies are vertical ones, between the level and that band's edge. They're given where they lie in the gap and both charges keep the carrier on the defect, and don't show that it glows. A width is at half height, for a Gaussian. It takes one vibration along the line for all those in the cell, and so is narrower than they would give wherever soft and stiff ones both take part. A cross-section is for direct capture by many phonons alone, into one final structure, and is the coefficient over √(3kT/m), with the density-of-states mass. It leaves out capture through excited or hydrogen-like states, other vibrations, Auger capture and light, so a real one can be far larger. The carrier is taken to be in its band, though many oxides trap holes by themselves. A host's atom between the sites, with an empty site beside it, has sometimes just swung aside by about 1 Å, with its bonds whole. A small v is a vacancy.", "notes_with_values_in_HSE06_unless_they_name_another_method": ["Some of these results are doubtful; see the notes after them."], "band_gap_eV": {"HSE06": 8.11, "DD-r²SCAN": 10.15, "HISS": 9.45, "r²SCAN": 7.15}, "level_above_valence_band_eV": {"HSE06": 0.38, "DD-r²SCAN": 1.35, "HISS": 0.82}, "distance_between_the_minima_u½Å": {"HSE06": 2.09, "DD-r²SCAN": 1.78, "HISS": 1.74}, "longest_move_of_an_atom_Å": {"HSE06": 0.24, "DD-r²SCAN": 0.14, "HISS": 0.14}, "part_of_each_relaxation_energy_from_ions_beyond_the_cell_eV": 0.39, "states": [{"charge": 1, "net_spin_μB": 3, "structure_in_HSE06": "One Mg lies on a 6-fold site of Al, with 6 O at 1.90 to 2.24 Å. One Zn lies on a 6-fold site of Al, with 6 O at 1.91 to 2.27 Å. Those two atoms are 2.86 Å apart.", "relaxation_is_a_rough_one_from_an_extended_curve_in": "HSE06", "relaxation_energy_eV": {"HSE06": 0.95, "DD-r²SCAN": 1.16, "HISS": 1.11}, "phonon_energy_meV": {"HSE06": 38, "DD-r²SCAN": 50, "HISS": 50}, "Huang_Rhys_factor": {"HSE06": 18.0, "DD-r²SCAN": 19.0, "HISS": 18.0}}, {"charge": 0, "net_spin_μB": 2, "structure_in_HSE06": "One Mg lies on a 6-fold site of Al, with 6 O at 1.93 to 2.07 Å. One Zn lies on a 6-fold site of Al, with 6 O at 1.92 to 2.24 Å. Those two atoms are 2.89 Å apart.", "relaxation_energy_eV": {"HSE06": 1.08, "DD-r²SCAN": 1.5, "HISS": 1.48}, "phonon_energy_meV": {"HSE06": 43, "DD-r²SCAN": 57, "HISS": 58}, "Huang_Rhys_factor": {"HSE06": 19.0, "DD-r²SCAN": 23.0, "HISS": 22.0}}], "electron_capture": {"reaction": "Mg_Al–Zn_Al(+1) + e⁻ → Mg_Al–Zn_Al(0)", "centre": "attractive", "energy_released_eV": {"HSE06": 7.73, "DD-r²SCAN": 8.8, "HISS": 8.63}, "barrier_rests_on_an_extended_curve_in": "HSE06, DD-r²SCAN and HISS", "barrier_on_the_curves_eV": {"HSE06": "over 2.5", "DD-r²SCAN": "over 2.5", "HISS": "over 2.5"}, "Marcus's_barrier_eV": {"HSE06": "over 2.5", "DD-r²SCAN": "over 2.5", "HISS": "over 2.5"}, "emitted_light_eV": {"HSE06": 6.66, "DD-r²SCAN": 7.3, "HISS": 7.15}, "its_width_at_0_K_eV": {"DD-r²SCAN": 0.74, "HISS": 0.72}, "absorbed_light_that_frees_the_carrier_eV": {"DD-r²SCAN": 9.96}, "no_cross_section": "No usable electron–phonon coupling was obtained."}, "hole_capture": {"reaction": "Mg_Al–Zn_Al(0) + h⁺ → Mg_Al–Zn_Al(+1)", "centre": "neutral", "energy_released_eV": {"HSE06": 0.38, "DD-r²SCAN": 1.35, "HISS": 0.82}, "barrier_rests_on_an_extended_curve_in": "HSE06, DD-r²SCAN and HISS", "barrier_on_the_curves_eV": {"DD-r²SCAN": 0.0, "HISS": 0.04}, "Marcus's_barrier_eV": {"HSE06": 0.1, "DD-r²SCAN": 0.0, "HISS": 0.04}, "emitted_light_eV": {"DD-r²SCAN": 0.19}, "absorbed_light_that_frees_the_carrier_eV": {"HSE06": 1.46, "DD-r²SCAN": 2.85, "HISS": 2.29}, "no_cross_section": "No usable electron–phonon coupling was obtained."}, "agreement_between_methods": {"the_level_lies": {"in the gap's lower half": "HSE06, DD-r²SCAN and HISS"}, "the_lower_barrier_on_the_curves_is": {"the hole's": "HSE06, DD-r²SCAN and HISS"}, "the_electron's_capture_is": {"inverted": "HSE06, DD-r²SCAN and HISS"}, "the_hole's_capture_is": {"not inverted": "HSE06 and HISS", "inverted": "DD-r²SCAN"}, "range_of_λ_among_the_hybrids_as_percent_of_its_mean": 26}, "atoms_in_HSE06": {"orbital_that_takes_the_carrier": "By Löwdin's projections at x = 0.5 and one k-point, which can make like atoms differ, it has 29% on O6 (mostly p), 20% on O10 (mostly p), 8% on O11 (mostly p) and 7% on O7 (mostly p), and 5% on the half of the atoms that is furthest from the defect.", "bonds_and_near_distances_that_change_most_Å_from_+1_to_0": ["O10–O11 2.39 → 2.68", "O5–Zn1 2.002 → 2.242", "O10–Zn1 2.272 → 2.071", "O6–Mg1 2.243 → 2.058", "O2–O10 2.81 → 2.68", "O2–O5 2.76 → 2.89", "O7–O10 2.68 → 2.57", "O5–O7 2.52 → 2.63", "Al3–O11 2.066 → 1.978", "Al1–O10 2.039 → 1.956", "Al2–O12 1.865 → 1.944"], "columns": "atom | place at x = 0, in Å from the defect's middle | move to x = 1, in Å | moments at x = 0 and 1, in μB | Bader charges likewise", "nearest_atoms": ["Mg1 | -1.22 -0.68 -0.30 | 0.03 -0.05 0.07 | 0.01 0.01 | 1.74 1.74", "Zn1 | 1.22 0.68 0.30 | 0.05 -0.02 0.06 | 0.18 0.17 | 1.47 1.46", "O1 | -2.94 -0.56 -1.08 | 0.02 0.00 0.01 | 0.00 0.00 | -1.72 -1.71", "O2 | 0.46 2.25 1.09 | -0.03 -0.02 0.02 | 0.16 0.15 | -1.49 -1.50", "O3 | 2.96 0.58 1.11 | 0.06 -0.03 0.05 | 0.13 0.02 | -1.52 -1.62", "O4 | -0.35 -2.25 -1.03 | -0.03 -0.03 -0.04 | 0.03 0.01 | -1.70 -1.71", "O5 | -0.15 0.76 -1.15 | -0.13 -0.03 -0.10 | 0.30 0.61 | -1.38 -1.13", "O6 | 0.35 -0.80 1.30 | -0.05 0.03 -0.12 | 0.65 0.30 | -1.07 -1.36", "O7 | 2.01 -0.54 -1.10 | -0.03 -0.05 0.01 | 0.20 0.17 | -1.49 -1.52", "O8 | -1.89 0.58 1.17 | -0.02 0.01 0.01 | 0.00 0.00 | -1.71 -1.72", "O9 | -1.85 -1.99 1.20 | -0.03 -0.02 0.01 | 0.07 0.04 | -1.66 -1.68", "O10 | 2.01 2.14 -1.25 | -0.08 -0.16 0.15 | 0.56 0.16 | -1.19 -1.53", "Al1 | 1.24 0.69 -2.46 | 0.01 0.01 0.04 | 0.01 0.01 | 2.59 2.59", "Al2 | 3.74 2.06 -1.93 | -0.10 0.00 0.03 | 0.01 0.00 | 2.59 2.59", "O11 | 2.85 3.32 -3.16 | 0.04 0.00 -0.05 | 0.23 0.01 | -1.53 -1.71", "O12 | 5.08 2.04 -3.22 | -0.01 0.01 0.01 | 0.00 0.00 | -1.73 -1.73", "Al3 | 3.61 2.02 -4.57 | 0.00 0.04 0.03 | 0.00 0.00 | 2.59 2.59"]}, "curves_in_HSE06": {"columns": "x | Q in u½Å | the cell's energy in eV above its own minimum, of Mg_Al–Zn_Al(+1) | of Mg_Al–Zn_Al(0). Brackets mark a point that the curve leaves out, as one charge's electrons are changing their state there or before it, and a dash one that wasn't obtained.", "points": ["-1.44 | -3.02 | 2.639 | –", "-1.12 | -2.33 | 1.431 | (2.850)", "-0.78 | -1.63 | 0.631 | (1.801)", "-0.48 | -1.00 | 0.213 | (1.182)", "0.00 | 0.00 | 0.000 | (0.681)", "0.25 | 0.52 | 0.041 | 0.451", "0.50 | 1.05 | 0.141 | 0.216", "0.75 | 1.57 | (0.258) | 0.058", "1.00 | 2.09 | (0.367) | 0.000", "1.40 | 2.92 | (0.597) | 0.168", "1.74 | 3.64 | – | 0.621", "2.08 | 4.36 | – | 1.417", "2.44 | 5.10 | – | 2.619"]}, "host_crystal": {"primitive_cell_Å": ["-4.7596 0.0000 0.0000", "2.3798 -4.1219 0.0000", "-2.3798 1.3740 4.3321"], "supercell_matrix": [[-2, -3, -1], [0, 2, -1], [3, 0, -1]], "nearest_image_Å": 12.7, "means_over_directions_in_r²SCAN": {"optical_permittivity": 3.1, "static_permittivity": 10.1, "mean_longitudinal_optical_phonon_meV": 108}, "masses_of_one_band_and_valley_in_HSE06": {"electron": {"density_of_states": 0.38, "harmonic_mean": 0.38}, "hole": {"density_of_states": 2.1, "harmonic_mean": 0.9}}}, "notes_on_the_results": {"notes_with_values_in_HSE06_unless_they_name_another_method": ["This Mg_Al–Zn_Al(+1) lies 0.03 eV above the lowest that was found at that charge. The level between the two charges' lowest states is at 0.41 eV from the valence band's edge.", "When the lowest Mg_Al–Zn_Al(+1) was given an electron, it relaxed to a state 0.31 eV above the lowest Mg_Al–Zn_Al(0).", "In HSE06, DD-r²SCAN and HISS the carrier changes its orbital on the defect between the minima. The curves keep to one orbital, so barriers beyond that change are less sure.", "In r²SCAN a carrier spread over the cell on relaxing, so there are no values."]}, "run_times": ["HSE06 relaxation and search for lower electronic states in our DFT code, 4 runs (190 atoms): 29 to 55 s each on one H100.", "HSE06 in our DFT code: both charges' relaxations, the points of both curves, and the searches for lower electronic states (190 atoms): 195 s on one H100.", "HSE06 relaxation of the perfect supercell, and band edges in the primitive cell, in our DFT code (190 atoms): 22 s on one H200.", "HSE06 electron–phonon couplings with the band edges in our DFT code (190 atoms): 156 s on one H100.", "DD-r²SCAN in our DFT code: both charges' relaxations, the points of both curves, and the searches for lower electronic states (190 atoms): 306 s on one H100.", "DD-r²SCAN relaxation of the perfect supercell, and band edges in the primitive cell, in our DFT code (190 atoms): 14 s on one H200.", "HISS in our DFT code: both charges' relaxations, the points of both curves, and the searches for lower electronic states (190 atoms): 323 s on one H100.", "HISS relaxation of the perfect supercell, and band edges in the primitive cell, in our DFT code (190 atoms): 28 s on one H200.", "r²SCAN in our DFT code: both charges' relaxations, the points of both curves, and the searches for lower electronic states (190 atoms): 699 s on 32 vCPUs (Intel Xeon 6975P-C).", "r²SCAN relaxation of the perfect supercell, and band edges in the primitive cell, in our DFT code (190 atoms): 12 s on 32 vCPUs (AMD EPYC)."]}